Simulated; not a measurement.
{"formula": "Ca2Pd2Si", "space_group": "Fdd2", "property": "surface energy and work function", "of": {"face": "(1 0 0)", "terminations": ["Ca, with Pd at 0.08 Å beneath it as cut", "Si, with Ca at 0.83 Å beneath it as cut"]}, "method": {"name": "r²SCAN on a slab", "program": "dft", "known_error": "In our r²SCAN tests, work functions were 0.2 eV too low on average and up to 0.7 (37 faces of 16 crystals), and five elements' mean surface energies within 21% of measurement; compounds' are untested."}, "notes": ["The surface stress is rough: in our test on one face of a metal, it went from 0.8 to 1.9 N/m with the mesh and the thickness.", "The slab's two sides differ, so its energy and stress are their means, and any pair of numbers is in the order of the terminations.", "The slab is bare and stoichiometric. A learned potential (PET-OMat) chose its cut and starting positions, from which r²SCAN relaxed it, with its middle held. A reconstruction may have been missed, and no other thickness was tried."], "values": {"mean_surface_energy_J_per_m2": 1.1, "work_function_eV": [3.12, 3.59], "mean_tensile_surface_stress_averaged_over_directions_N_per_m": 1.2, "outer_atoms_move_out_from_slab_middle_A": [{"Ca": 0.1}, {"Si": -0.38}]}, "structure": {"cell": {"a": 9.905, "b": 15.155, "c": 5.597}, "sites": [["Ca", "16b", 0.0839, 0.2033, 0], ["Pd", "16b", 0.0925, 0.1276, 0.4958], ["Si", "8a", 0, 0, 0.2769]], "relaxed_in": "r²SCAN", "starting_structure": "a calculated one, made by putting other elements into a structure from the Materials Project or the Crystallography Open Database and relaxing it with the learned potential PET-OMat", "slab": {"atoms": 30, "thickness_A": 14.9, "surface_cell": {"a": 5.6, "b": 8.08, "gamma": 110.3}}}, "ground_state": {"method": "r²SCAN", "program": "dft", "energy_above_hull_meV_per_atom": 0, "magnetic_order": "none"}, "notes_on_the_results": {"notes": ["The cut breaks 14.1 Ca–Pd (3.02 to 3.18 Å), 11.8 Ca–Ca (3.55 to 3.70 Å), 11.8 Ca–Si (3.20 to 3.45 Å), 4.7 Pd–Pd (2.85 Å) and 4.7 Pd–Si (2.43 to 2.47 Å) bonds per nm², besides 2.4 Ca–Si (3.55 Å) contacts, for the two new faces together.", "Another cut of this face gives 1.09 J/m²."]}, "run_times": {"this_property": ["The learned potential PET-OMat, first guess at the structure, which DFT may not use (10 atoms): 8 s on 4 vCPUs (AMD EPYC).", "The learned potential PET-OMat, screening and relaxations of candidate slabs, 3 runs (at most 112 atoms): from 42 s (1 face) to 3.3 min (13 faces) on 16 vCPUs (Intel Xeon), summing to 4.7 min.", "r²SCAN relaxation in a fixed cell, 7 runs (cell with vacuum): from 45 s (20 atoms, 49 k-points, 5 steps) to 3.3 min (60 atoms, 21 k-points, 5 steps) on 16 vCPUs (AMD EPYC), summing to 11 min.", "r²SCAN single point, 14 runs: from 27 s (10 atoms, 900 k-points) to 3.4 min (60 atoms, 40 k-points, cell with vacuum) on 16 vCPUs, summing to 20 min.", "Together these used 9.7 vCPU-hours.", "These runs were for 7 cuts of its faces together."]}}